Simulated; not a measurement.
{"formula": "RbLuF4", "space_group": "Cmcm", "property": "orbital make-up of the electronic states", "method": {"name": "r²SCAN, with Löwdin's projections of the states", "program": "our DFT code", "known_error": "In our tests on 61 crystals, our DFT code and VASP agreed within 0.05 eV on a centre and 1 point on a share nine times in ten, but another choice of orbitals often changes a share by 10 to 60% of itself, and typically moves a centre by 0.1 eV, or by 0.3 for an early metal's d and 0.7 for a metal's p."}, "notes": ["Our DFT code projects the states on free atoms' orbitals, made orthogonal by Löwdin's method, and our own script averages over energy, so counts and shares are approximate.", "A shell's centre is the mean energy of the middle 80% of its filled states, over all its element's atoms, and its marks are the means around their 10% and 90% points. Its count includes its share of the bonds, so a formally empty shell has one too.", "What a shell has below the lowest energy that is counted, as in the 2s bands of N, O and F, is left out, so its count can be short.", "Energies are from the valence-band top, and states are counted down to −12 eV, or −17 for Rb 4p. A shell may have gaps between its marks, so its centre is a mean and needn't be a level. Weight in a distant band can pull a mark far out, and the centre too.", "The shares of the highest filled and the lowest empty state are means over any states that are degenerate with them. Those within 0.3 eV can differ, since a flatter band nearby can outweigh that state.", "The d shell of Lu is wide enough to take in part of the neighbours' states, so its weight in the filled states can be too high.", "r²SCAN puts Lu's filled 4f levels too high, so their centre is too shallow, and their share of the highest filled states can be too high.", "These states are calculated without spin–orbit coupling, which would split Lu 4f and Rb 4p.", "The remaining notes are on the crystal's structure and ground state.", "r²SCAN puts Lu's filled 4f levels above fluorine's 2p band, so a fluoride's gap can be too narrow in r²SCAN. In our tests two Lu fluorides' gaps lay 1.2 to 1.3 eV under those with Y in place of Lu, against 0.2 to 0.3 in HSE06.", "The gap of a halide in r²SCAN is typically 25 to 35% too narrow, by our tests."], "caution": "Some of these results are doubtful; see the notes after them.", "values": {"filled_shells": {"Rb 4p": {"electrons_per_atom": 6.0, "centre_eV": -7.28, "lower_mark_eV": -7.4, "upper_mark_eV": -7.2}, "Lu 5d": {"electrons_per_atom": 1.0, "centre_eV": -2.82, "lower_mark_eV": -4.1, "upper_mark_eV": -1.3}, "Lu 4f": {"electrons_per_atom": 14.0, "centre_eV": -0.56, "lower_mark_eV": -1.3, "upper_mark_eV": -0.1}, "F 2p": {"electrons_per_atom": 5.6, "centre_eV": -2.07, "lower_mark_eV": -3.5, "upper_mark_eV": -0.8}}, "shares_within_0.3_eV_of_the_valence_band_top_percent": {"Lu 4f": 69, "F 2p": 30, "the rest": 1}, "shares_within_0.3_eV_of_the_conduction_band_bottom_percent": {"Lu 5d": 2, "F 2p": 1, "the rest": 97}, "shares_of_the_highest_filled_state_percent": {"Lu 4f": 63, "F 2p": 37, "the rest": 1}, "shares_of_the_lowest_empty_state_percent": {"Lu 5d": 1, "the rest": 98}}, "structure": {"cell": {"a": 4.297, "b": 13.196, "c": 8.297}, "sites": [["Rb", "4c", 0, 0.2688, 0.25], ["Lu", "4a", 0, 0, 0], ["F", "4b", 0, 0.5, 0], ["F", "4c", 0, 0.0429, 0.25], ["F", "8f", 0, 0.1545, 0.5579]], "relaxed_in": "r²SCAN", "starting_structure": "a calculated one, made by putting other elements into a structure from the Materials Project or the Crystallography Open Database and relaxing it with the learned potential PET-OMat"}, "ground_state": {"method": "r²SCAN", "program": "our DFT code", "energy_above_hull_meV_per_atom": 53, "magnetic_order": "none"}, "notes_on_the_results": {"notes": ["The highest energy at which Rb 4p holds most of the states is −7.13 eV, and the next band begins 2.75 eV above that.", "The rest of the states lies in shells that aren't named, such as most elements' outer s, or in no orbital, as between the atoms. At the conduction-band bottom it is so large that the named shells are a poor description. Most metals' empty p shells aren't projected on, so their neighbours' counts and shares take in part of that weight.", "The remaining notes are on the crystal's structure and ground state.", "Another structure of this formula, one built by analogy with a form of RbCeF₄, in space group Pnma, lies 18 meV per atom below the crystal."]}, "run_times": {"this_property": ["Our DFT code, r²SCAN single point with density of states (12 atoms, 108 k-points, 1,372-point k-mesh for the density of states): 22 s on 16 vCPUs (Intel Xeon)."]}}